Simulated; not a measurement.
{"material": "R-3m As(0001) on Fm-3m Pt(111)", "family": "joints between two conductors", "design": {"substrate": "Pt", "film": "As", "fit": 1}, "method": "One abrupt interface between two stoichiometric slabs in vacuum, at 0 K, with the film strained to the substrate. Each crystal was relaxed beforehand in r²SCAN+rVV10 in VASP. The learned potential PET-MAD ranked its faces and endings, and with D3 chose the arrangement, and but for a ferromagnet set the film's thinning and inner displacements and each slab's far face, which DFT holds as they are. r²SCAN+rVV10 in our DFT code (PAW, 480 eV, dipole correction) relaxed up to 6 Å on each side of the interface, and the same atoms of each slab alone, for up to three pairs of endings. The values are those of the pair with the highest work of separation less what its two cuts cost in the potential.", "check_against_measurements": {"summary": "The works were compared with published values for 30 pairs. The 6 pairs of solid elements, whose values rest on estimated surface energies, were 0.27 J/m² off (root mean square), but the 24 of a metal on a carbide, nitride or boride, mostly measured as liquid drops and then raised by 28% (the median by which the solid metals' calculated surface energies exceed their liquids' measured surface tensions), were 1.3 J/m² too high on average, and their differences hardly beat predicting none (1.15 against 1.26 J/m²). The work functions of 41 faces, nearly all of elements, were 0.31 eV off, and 0.11 eV too low on average. Works between other compounds, and the distance, are unchecked. About a fifth of the library was added after this comparison: most of its magnets, ordered alloys and semimetals, every crystal of over 24 atoms, and those with Pr, Nd or a noble gas.", "properties": {"work of separation": {"bar": "missed, with an error in a change of 1.18 J/m², against a bar of 0.45 and 1.44 for predicting no change", "least_change_taken_as_resolved": "1.45 J/m²"}, "contact potential": {"bar": "missed, with an error in a change of 0.41 eV, against a bar of 0.30 and 0.82 for predicting no change", "least_change_taken_as_resolved": "0.45 eV"}}}, "warnings": ["Nothing tests whether the two crystals would react, or whether this interface could be grown. Other faces, endings or oxygen contents can give very different values."], "substrate": {"formula": "Pt", "space_group": "Fm-3m", "lattice_lengths_A": [3.935, 3.935, 3.935], "face": "(111)", "cells_in_the_ending": 1, "outer_planes_before_relaxing": "Pt, Pt at 2.3 Å", "bare_work_function_eV": 5.85}, "film": {"formula": "As", "space_group": "R-3m", "lattice_lengths_A": [3.765, 3.765, 10.711], "face": "(0001)", "cells_in_the_ending": 1, "outer_planes_before_relaxing": "As, As at 1.3 Å", "bare_work_function_eV": 4.51}, "fit": "7 cells of As(0001) on 13 of Pt(111), with [5-4-10] along [3-41], in 87.2 Å² and 134 atoms; the film is strained by +0.7% and +0.7% in the plane and −1.2% along its normal", "values": {"work_of_separation_J_per_m2": 2.08, "shortest_distance_across_A": 2.37, "contact_potential_eV": -1.34}, "standard_errors": {}, "definitions": {"work_of_separation_J_per_m2": "The energy to part the interface into two relaxed slabs, with the film still strained.", "shortest_distance_across_A": "The shortest distance between an atom of the substrate and one of the film.", "contact_potential_eV": "The film's work function less the substrate's, on the bare faces that join."}, "search": ["the learned potential PET-MAD, with D3's dispersion, relaxed 32 placings, and has a work of separation of 2.16 J/m² for this one", "As ends, before relaxing and in one cell of its face, in As, As at 1.3 Å"], "other_endings": [], "bonding": "shortest distance across 2.37 Å (As–Pt, the film's atom first); contacts within 1.17 times their covalent radii and 0.7 Å of both atoms' shortest: As–Pt 13.8 per nm² at 2.37–2.53 Å", "structure": {"cell_A": [[-2.783, 9.64, 0.0], [-6.957, -7.23, 0.0], [0.0, 0.0, 38.4]], "symbols": "Pt Pt Pt Pt Pt Pt Pt Pt Pt Pt Pt Pt Pt Pt Pt Pt Pt Pt Pt Pt Pt Pt Pt Pt Pt Pt Pt Pt Pt Pt Pt Pt Pt Pt Pt Pt Pt Pt Pt Pt Pt Pt Pt Pt Pt Pt Pt Pt Pt Pt Pt Pt Pt Pt Pt Pt Pt Pt Pt Pt Pt Pt Pt Pt Pt Pt Pt Pt Pt Pt Pt Pt Pt Pt Pt Pt Pt Pt As As As As As As As As As As As As As As As As As As As As As As As As As As As As As As As As As As As As As As As As As As As As As As As As As As As As As As As As", "substrate_atoms": 78, "positions_from_the_learned_potential_A": [[-4.17, -4.01, 6.54], [-5.56, -3.21, 8.83], [-5.57, 4.82, 11.08], [-4.18, -4.01, 13.34], [-5.54, -3.2, 15.68], [-5.53, -4.82, 17.91], [-5.56, -1.6, 6.54], [-6.96, -0.8, 8.83], [-4.17, -2.41, 11.08], [-5.56, -1.61, 13.37], [-6.94, -0.82, 15.68], [-6.95, -2.45, 17.98], [-6.96, 0.81, 6.54], [-8.35, 1.61, 8.83], [-5.57, 0.0, 11.08], [-6.94, 0.79, 13.35], [-8.32, 1.6, 15.56], [-8.34, -0.01, 17.92], [-2.78, -1.6, 6.54], [-4.17, -0.8, 8.83], [-4.17, 7.23, 11.08], [-2.79, -1.6, 13.35], [-4.18, -0.8, 15.68], [-4.12, -2.4, 17.98], [-4.17, 0.81, 6.54], [-5.56, 1.61, 8.83], [-2.78, 0.0, 11.08], [-4.17, 0.79, 13.34], [-5.56, 1.61, 15.62], [-5.58, 0.03, 17.98], [-5.56, 3.22, 6.54], [-6.96, 4.02, 8.83], [-4.17, 2.41, 11.08], [-5.56, 3.21, 13.33], [-6.93, 4.03, 15.58], [-6.97, 2.42, 17.94], [-1.39, 0.81, 6.54], [-2.78, 1.61, 8.83], [-0.0, 0.0, 11.08], [-1.39, 0.81, 13.32], [-2.79, 1.61, 15.58], [-2.77, 0.01, 17.92], [-2.78, 3.22, 6.54], [-4.17, 4.02, 8.83], [-1.39, 2.41, 11.08], [-2.77, 3.22, 13.33], [-4.16, 4.02, 15.56], [-4.17, 2.42, 17.91], [-4.17, 5.63, 6.54], [-5.56, 6.43, 8.83], [-2.78, 4.82, 11.08], [-4.18, 5.63, 13.33], [-5.55, 6.44, 15.63], [-5.54, 4.83, 17.91], [-8.35, 3.22, 6.54], [-6.96, -5.62, 8.83], [-6.96, 2.41, 11.08], [-8.34, 3.22, 13.32], [-6.94, -5.6, 15.56], [-9.72, 2.41, 17.79], [-6.96, -4.01, 6.54], [-1.39, 4.02, 8.83], [-5.57, -4.82, 11.08], [-6.94, -4.0, 13.35], [-1.37, 4.01, 15.62], [-1.37, 2.38, 17.94], [-8.35, -1.6, 6.54], [-2.78, 6.43, 8.83], [-6.96, -2.41, 11.08], [-8.33, -1.6, 13.34], [-2.77, 6.41, 15.58], [-2.77, 4.8, 17.91], [-2.78, 8.04, 6.54], [-1.39, -0.8, 8.83], [-8.35, 0.0, 11.08], [-2.78, 8.03, 13.32], [-1.4, -0.81, 15.56], [-4.13, 7.25, 17.94], [-5.94, 2.76, 31.86], [-4.16, 4.02, 30.58], [-2.37, 5.28, 28.32], [-5.95, 2.75, 27.05], [-4.16, 4.02, 24.8], [-2.38, 5.26, 23.51], [-5.9, 2.75, 21.39], [-4.16, 4.02, 19.87], [-7.53, -0.69, 31.86], [-5.75, 0.58, 30.58], [-3.96, 1.84, 28.32], [-7.54, -0.69, 27.05], [-5.75, 0.57, 24.8], [-3.98, 1.85, 23.51], [-7.56, -0.68, 21.53], [-5.73, 0.5, 20.28], [-3.76, -0.34, 31.86], [-1.97, 0.92, 30.58], [-7.14, -5.05, 28.32], [-3.76, -0.35, 27.05], [-1.97, 0.92, 24.8], [-7.18, -5.05, 23.52], [-3.73, -0.32, 21.52], [-1.98, 1.01, 19.99], [-2.17, 3.1, 31.86], [-7.34, -2.87, 30.58], [-5.55, -1.61, 28.32], [-2.17, 3.1, 27.05], [-7.34, -2.87, 24.8], [-5.56, -1.61, 23.47], [-2.19, 3.14, 21.39], [-7.28, -2.82, 20.28], [-5.35, -3.78, 31.86], [-3.56, -2.52, 30.58], [-1.77, -1.26, 28.32], [-5.35, -3.79, 27.05], [-3.56, -2.53, 24.8], [-1.77, -1.29, 23.52], [-5.34, -3.82, 21.52], [-3.63, -2.5, 20.28], [-4.35, 6.2, 31.86], [-2.57, 7.46, 30.58], [-7.74, 1.49, 28.32], [-4.36, 6.2, 27.05], [-2.57, 7.46, 24.8], [-7.72, 1.51, 23.52], [-4.38, 6.15, 21.38], [-2.64, 7.41, 19.99], [-9.72, 2.41, 31.86], [-7.93, 3.68, 30.58], [-6.15, 4.93, 28.32], [-9.73, 2.41, 27.05], [-7.94, 3.67, 24.8], [-6.14, 4.94, 23.51], [-9.72, 2.41, 21.17], [-7.86, 3.64, 19.99]], "relaxed_positions_A": [[-4.17, -4.01, 6.54], [-5.56, -3.21, 8.83], [-5.57, 4.82, 11.08], [-4.19, -3.99, 13.34], [-5.56, -3.17, 15.67], [-5.55, -4.77, 17.89], [-5.56, -1.6, 6.54], [-6.96, -0.8, 8.83], [-4.17, -2.41, 11.08], [-5.56, -1.59, 13.38], [-6.96, -0.79, 15.67], [-6.96, -2.4, 18.0], [-6.96, 0.81, 6.54], [-8.35, 1.61, 8.83], [-5.57, 0.0, 11.08], [-6.95, 0.8, 13.34], [-8.35, 1.63, 15.54], [-8.34, 0.02, 17.88], [-2.78, -1.6, 6.54], [-4.17, -0.8, 8.83], [-4.17, 7.23, 11.08], [-2.81, -1.58, 13.34], [-4.19, -0.75, 15.68], [-4.14, -2.36, 18.01], [-4.17, 0.81, 6.54], [-5.56, 1.61, 8.83], [-2.78, 0.0, 11.08], [-4.17, 0.81, 13.34], [-5.59, 1.64, 15.6], [-5.59, 0.07, 18.0], [-5.56, 3.22, 6.54], [-6.96, 4.02, 8.83], [-4.17, 2.41, 11.08], [-5.57, 3.21, 13.31], [-6.95, 4.05, 15.55], [-6.99, 2.46, 17.89], [-1.39, 0.81, 6.54], [-2.78, 1.61, 8.83], [0.0, 0.0, 11.08], [-1.39, 0.83, 13.3], [-2.79, 1.66, 15.55], [-2.81, 0.06, 17.89], [-2.78, 3.22, 6.54], [-4.17, 4.02, 8.83], [-1.39, 2.41, 11.08], [-2.77, 3.25, 13.31], [-4.18, 4.06, 15.52], [-4.19, 2.47, 17.85], [-4.17, 5.63, 6.54], [-5.56, 6.43, 8.83], [-2.78, 4.82, 11.08], [-4.2, 5.65, 13.31], [-5.57, 6.49, 15.6], [-5.55, 4.87, 17.86], [-8.35, 3.22, 6.54], [-6.96, -5.62, 8.83], [-6.96, 2.41, 11.08], [-8.34, 3.23, 13.3], [-6.94, -5.58, 15.54], [-9.75, 2.46, 17.8], [-6.96, -4.01, 6.54], [-1.39, 4.02, 8.83], [-5.57, -4.82, 11.08], [-6.94, -3.98, 13.34], [-1.38, 4.05, 15.6], [-1.38, 2.44, 17.9], [-8.35, -1.6, 6.54], [-2.78, 6.43, 8.83], [-6.96, -2.41, 11.08], [-8.34, -1.58, 13.34], [-2.79, 6.46, 15.55], [-2.78, 4.86, 17.85], [-2.78, 8.04, 6.54], [-1.39, -0.8, 8.83], [-8.35, 0.0, 11.08], [-2.79, 8.05, 13.3], [-1.41, -0.75, 15.54], [-4.17, 7.3, 17.89], [-5.96, 2.77, 31.97], [-4.17, 4.03, 30.69], [-2.38, 5.29, 28.43], [-5.96, 2.76, 27.16], [-4.17, 4.03, 24.91], [-2.38, 5.27, 23.64], [-5.9, 2.8, 21.38], [-4.17, 4.05, 19.8], [-7.55, -0.67, 31.97], [-5.76, 0.59, 30.69], [-3.97, 1.85, 28.43], [-7.55, -0.68, 27.16], [-5.76, 0.58, 24.91], [-3.99, 1.85, 23.64], [-7.6, -0.64, 21.54], [-5.74, 0.53, 20.33], [-3.77, -0.33, 31.97], [-1.98, 0.93, 30.69], [-7.15, -5.04, 28.43], [-3.78, -0.33, 27.16], [-1.99, 0.93, 24.91], [-7.18, -5.03, 23.63], [-3.71, -0.28, 21.54], [-1.92, 1.06, 19.92], [-2.18, 3.11, 31.97], [-7.35, -2.85, 30.69], [-5.56, -1.6, 28.43], [-2.19, 3.11, 27.16], [-7.35, -2.86, 24.91], [-5.58, -1.6, 23.55], [-2.23, 3.17, 21.38], [-7.29, -2.79, 20.32], [-5.36, -3.77, 31.97], [-3.57, -2.51, 30.69], [-1.79, -1.25, 28.43], [-5.37, -3.78, 27.16], [-3.58, -2.51, 24.91], [-1.79, -1.28, 23.63], [-5.35, -3.83, 21.54], [-3.64, -2.48, 20.32], [-4.37, 6.21, 31.97], [-2.58, 7.47, 30.69], [-7.75, 1.5, 28.43], [-4.37, 6.21, 27.16], [-2.58, 7.47, 24.91], [-7.74, 1.51, 23.64], [-4.38, 6.17, 21.38], [-2.71, 7.47, 19.91], [-9.73, 2.42, 31.97], [-7.95, 3.69, 30.69], [-6.16, 4.95, 28.43], [-9.74, 2.42, 27.16], [-7.95, 3.68, 24.91], [-6.16, 4.96, 23.64], [-9.73, 2.43, 21.15], [-7.86, 3.6, 19.92]], "largest_force_eV_per_A": 0.022}, "run_times": ["structure search with the learned potential PET-MAD and D3 (134 atoms): 161 s on 16 vCPUs (Intel Xeon).", "r²SCAN+rVV10 relaxation of a slab in our DFT code, 3 runs (56 to 134 atoms): 27 to 405 s each on 16 vCPUs (AMD EPYC, Intel Xeon).", "r²SCAN+rVV10 single point of a slab in our DFT code, 3 runs (56 to 134 atoms): 53 to 524 s each on 16 vCPUs (AMD EPYC, Intel Xeon)."]}